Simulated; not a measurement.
{"formula": "Ca4(CN2)N2", "space_group": "Pnma", "property": "point defect", "of": {"defect": "O on N's site", "site": ["N", "4c", 0.5003, 0.25, 0.6167]}, "method": {"name": "DD-RSH-CAM supercell at one k-point, with the atoms held where r²SCAN left them after a search in PBEsol, and corrected for its size", "program": "VASP 6.6.1, with our DFT code for the band gap and the permittivities, and pydefect 0.10.1 for the correction", "known_error": "Seventeen donors' levels were 0.19 eV from measured ones on average, but the six deeper than 0.1 eV were 0.4 off and the worst 1.7."}, "notes": ["Only the nearest neighbours are listed, so longer bonds may be left out.", "The remaining notes are on the crystal's structure and ground state.", "The gap in r²SCAN is typically 20 to 30% too narrow, by our tests."], "caution": "Some of these results are doubtful; see the notes after them.", "structure": {"cell": {"a": 11.414, "b": 3.555, "c": 13.841}, "sites": [["Ca", "4c", 0.1133, 0.25, 0.1718], ["Ca", "4c", 0.1403, 0.25, 0.7605], ["Ca", "4c", 0.3764, 0.25, 0.8845], ["Ca", "4c", 0.3797, 0.25, 0.46], ["C", "4c", 0.3603, 0.25, 0.0873], ["N", "4c", 0.2332, 0.25, 0.3154], ["N", "4c", 0.2672, 0.25, 0.0423], ["N", "4c", 0.4543, 0.25, 0.1318], ["N", "4c", 0.5003, 0.25, 0.6167]], "relaxed_in": "r²SCAN", "starting_structure": "a calculated one from the Materials Project"}, "values": {"host_band_gap_eV": 3.42, "stable_charges": null, "transition_levels": [{"charges": "+1/-1", "above_valence_band_eV": null, "below_conduction_band_eV": null}]}, "ground_state": {"method": "r²SCAN", "program": "our DFT code", "energy_above_hull_meV_per_atom": 0, "magnetic_order": "none"}, "notes_on_the_results": {"notes": ["Charges from +1 to −1 were calculated, in a supercell of 108 atoms whose images lie 10.7 Å apart. There, at one mean-value k-point, away from Γ, VASP relaxed 13 defect structures with PBEsol, and then, with r²SCAN, the best at each charge that the defect held. A relaxation stops, often at its first step in the second functional, once it is predicted to gain under 4 meV more in the first or 8 meV in the second, and that gain is counted. One that runs out of steps may have up to 50 meV left. The size correction (after Kumagai and Oba) uses a static permittivity of 14.1 to 16.0 by axis. Of three sites it is on the one that is lowest at a charge of +1, by 3.34 and 3.38 eV in PBEsol. Its other charges were started only there, and on another site its levels may differ. Of the four sites that N has, only three were calculated.", "VASP then ran DD-RSH-CAM on two of the defect's structures and on the perfect cell, with the atoms held. Those are the states that were stable in r²SCAN or might become so, and the hybrid hasn't tested any other charge. The valence-band top is the perfect cell's highest level, moved by r²SCAN's step from its k-point to the true top, and the gap of 3.4 eV is DD-RSH-CAM's by our DFT code. DD-RSH-CAM's share of exact exchange falls from 100% at short range to 22% at long range, which is the inverse of the crystal's electronic permittivity, and is half way between at 0.4 Å.", "The study in r²SCAN has these doubts. At a charge of −1, but for the move of the conduction-band bottom to HSE06's, electrons are bound hardly more deeply than in the perfect crystal, if at all, and may lie on the host. So that charge isn't counted. Whether a charge more negative than 0 is stable isn't known, since that turns on an energy that this method can't give. The hybrid ran only on its structures, so a level beside a charge of −1 isn't settled here either.", "As the Fermi level rises through the gap, the defect's charge seems to go from +1 to −1. (+1/−1) isn't settled: at a charge of 0, the search for a trapped electron found only one that has at most a quarter of its orbital on any one atom, and whose depth this method can't give. Such a carrier can still be a small polaron that one atom shares with its neighbours. By r²SCAN or r²SCAN+rVV10, with the self-interaction taken out, most that we examined had over two thirds of their orbital on seven atoms. Whatever that state's energy, the charges +1 and −1 cross 3.06 eV above the valence-band top and 0.36 eV below the conduction-band bottom, so the donor level is at least that deep. The charge of −1 may not be stable at all, since the state at a charge of 0 may lie lower.", "Counting from the valence-band top, the study from r²SCAN's energies, in HSE06's gap of 2.8 eV, has (+1/−1) unsettled at 2.35 eV. Not all of that study's levels are settled.", "At a charge of +1, it has 6 Ca at 2.33 to 2.64 Å, where N had 6 Ca at 2.33 to 2.57 Å. At a charge of −1, it has 6 Ca at 2.33 to 2.55 Å, where N had 6 Ca at 2.33 to 2.57 Å.", "At a charge of −1, DD-RSH-CAM leaves a force of 0.9 eV/Å, net of any in the perfect cell, on an atom, so that state might gain up to some tenths of an eV by relaxing.", "At a charge of −1 the extra electrons spread widely from each of the search's usual starting structures that settled in PBEsol, whose conduction band lies too low. So four distorted starting structures were relaxed again at a k-point where that band lies 0.36 eV higher. The lowest structure that kept those electrons localised was relaxed in r²SCAN at the usual k-point, and kept them there too."]}, "run_times": {"this_property": ["Our DFT code, r²SCAN DFPT permittivity and Born charges with their ground state (36 atoms, 28 k-points, further k-points of its own for the field's response): 58 s on 16 vCPUs (AMD EPYC).", "Our DFT code, RPA@r²SCAN dielectric matrix at one q-point with its ground state (36 atoms, 3 k-points, 2,343 empty bands, 100 eV screening cutoff): 4.8 min on 16 vCPUs (Intel Xeon).", "Our DFT code, DD-RSH-CAM single point (36 atoms, 24 k-points): 2.9 min on 32 vCPUs (AMD EPYC).", "Our DFT code, DD-RSH-CAM's screened stand-in single point with band energies (36 atoms, 24 k-points, bands at 1 k-point): 4.5 min on 32 vCPUs (Intel Xeon).", "Our DFT code, r²SCAN single point (36 atoms, 20 k-points): 26 s on 4 vCPUs (Intel Xeon Platinum 8259CL).", "Our DFT code, HSE06 single point with band energies (36 atoms, 24 k-points, bands at 1 k-point): 2.7 min on 32 vCPUs (Intel Xeon).", "Our DFT code, r²SCAN single point with band energies (36 atoms, 48 k-points, bands at 4 k-points): 22 s on 4 vCPUs (AMD EPYC 9R45).", "Our DFT code, r²SCAN DFPT Γ-point phonons, permittivity and Born charges with their ground state (36 atoms, 28 k-points, further k-points of its own for the field's response): 89 s on 16 vCPUs (AMD EPYC).", "pydefect, finite-size charge corrections, 18 runs: 2 to 7 s each on 4 vCPUs, summing to 48 s.", "Its runs, timed or not, include those on the perfect crystal, and the semilocal search for the defect's structures."]}}